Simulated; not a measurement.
{"formula": "Ni3InSnS2", "space_group": "R-3m", "property": "electric field gradients and quadrupole couplings", "method": {"name": "r²SCAN", "program": "our DFT code", "known_error": "In our tests on 74 crystals, none a known magnet or with a U, 83 quadrupole couplings lay typically 10% from the measured ones, but small ones can be far off, and in four salts with nearly degenerate d orbitals Fe's Mössbauer splittings were mostly 1.6 to 3 times too large."}, "notes": ["The gradients are for atoms at rest. Vzz is the tensor's principal value of largest size. A coupling is the size of eQVzz/h, for the isotope's tabulated quadrupole moment Q (Stone, IAEA, INDC(NDS)-0833, 2021).", "Spin–orbit coupling is left out, which can move the gradients at and beside In and Sn. In our tests it moved some heavy elements' by next to nothing, and Bi's in Bi₂Se₃ by over half.", "The gradient at Ni is less sure than the known error says. In our repeats of gradients over 0.3 × 10²¹ V/m² that passed our other checks, our DFT code's and VASP's sizes differed by over a quarter at 17 of 48 sites of Ni and 12 of 44 of Ir, against 4% of all others.", "The gradients are those of the magnetic state, whose order, uneven filling of the orbitals or slight distortion can give a site a gradient or an asymmetry that the structure's symmetry forbids. Where it makes a site's atoms differ, the largest is given. An NQR line leaves out the hyperfine field of that order, which would split it."], "caution": "Some of these results are doubtful; see the notes after them.", "structure": {"cell": {"a": 5.454, "c": 13.213}, "sites": [["Ni", "9d", 0.5, 0, 0.5], ["In", "3b", 0, 0, 0.5], ["Sn", "3a", 0, 0, 0], ["S", "6c", 0, 0, 0.278]], "relaxed_in": "r²SCAN", "starting_structure": "a calculated one from the Open Quantum Materials Database"}, "values": {"sites": {"Ni": {"Vzz_1e21_V_per_m2": 1.81, "asymmetry": 0.59, "isotope": "61Ni", "quadrupole_coupling_size_MHz": 7.07, "highest_NQR_line_MHz": 3.74}, "In": {"Vzz_1e21_V_per_m2": 21.6, "asymmetry": 0.0, "Vzz_axis": "along c (towards a neighbouring S)", "isotope": "115In", "quadrupole_coupling_size_MHz": 402, "highest_NQR_line_MHz": 67.1}, "Sn": {"Vzz_1e21_V_per_m2": -26.9, "asymmetry": 0.0}, "S": {"Vzz_1e21_V_per_m2": -2.53, "asymmetry": 0.0, "isotope": "33S", "quadrupole_coupling_size_MHz": 4.25, "highest_NQR_line_MHz": 2.13}}}, "ground_state": {"method": "r²SCAN", "program": "our DFT code", "energy_above_hull_meV_per_atom": 26, "magnetic_order": "ferromagnetic", "kind_of_order_is_decided_in_this_method": false}, "notes_on_the_results": {"notes": ["By Löwdin's projections, In's p orbital along the axis of Vzz holds 0.45 electrons, and the two across it 0.76 each on average. These counts move charge from anions to cations, so they compare only between sites with like neighbours, and to about 0.03 electron. In our tests such counts followed large changes of a gradient, but not always those of about 10%.", "At Ni, Sn and S, a coarser mesh of k-points may change the gradient by up to a quarter, or by 0.04 × 10²¹ V/m² where it is small.", "The remaining notes are on the crystal's structure and ground state.", "The crystal lies 26 meV per atom above another structure of this formula, one from OQMD in space group R-3m too but with its atoms arranged differently.", "The magnetic order is undecided, since the lowest states are too close to rank with confidence. DFT often gives a metal weak moments that the real one lacks, so this one's may not be real."]}, "run_times": {"this_property": ["Our DFT code, r²SCAN single point with electric field gradients, 2 runs (7 atoms, spin-polarised): 51 s (12×12×12 k-mesh) and 86 s (15×15×15 k-mesh) on 16 vCPUs (AMD EPYC).", "Our DFT code, r²SCAN single point (7 atoms, 9×9×9 k-mesh, spin-polarised): 1.7 min on 4 vCPUs (AMD EPYC).", "Together these used 43 vCPU-minutes."]}}